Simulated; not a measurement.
{"property": "hyperfine couplings of a paramagnetic defect, as ESR and ENDOR would see them", "host": "α-Al₂O₃", "formula": "Al2O3", "defect": "Ca on a site of Al next to Ge on a site of Al", "symbol": "Ca_Al–Ge_Al", "charge": -1, "spin_S": "1/2", "method": "Every coupling is calculated by DFT, and not measured, in the plane-wave PAW program VASP 6.6.1 (a patched build), with the tensors as in Szász, Hornos, Marsman and Gali (Phys. Rev. B 88, 075202). Each is under its method's name: the screened hybrid HSE06; DD-PBE0, an unscreened hybrid with a share of 1/ε∞ = 0.322 of exact exchange (with ε∞ from r²SCAN in our DFT code); the meta-GGA r²SCAN; or the GGA PBEsol. With less exact exchange a trapped carrier tends to spread further. The cell has 190 sites, on r²SCAN's lattice from our DFT code, with the Γ point alone, a cutoff of 400 eV and the PAW files Al_GW, Ca_sv_GW, Ge_d_GW and O. The starting structure and the spin came from an earlier search over sites, shapes and spins, in r²SCAN and HSE06 in our DFT code. HSE06 relaxed it at that spin, aiming at forces under 0.05 eV/Å. Each method was then made self-consistent at that one structure and spin, from HSE06's orbitals. The contact term includes VASP's perturbative term for the core's polarisation at O, which VASP finds with a GGA's potential in every method. It leaves out the frozen core's polarisation at Al, Ca and Ge. The calculation is scalar-relativistic, with no spin–orbit coupling, and so has no g shift and no orbital term. It has no vibrations either. Nuclear spins, moments and abundances are from EasySpin's table, after Stone (IAEA INDC(NDS)-0658 and 0650).", "lab_check": "For nuclei other than transition-metal guests' own, the method passed its check against 73 measured couplings of 45 centres: HSE06's median error in a coupling's size was 7%, with 65 within 30%. DD-PBE0's was 7%, r²SCAN's 10% and PBEsol's 19%. HSE06's median error in 16 measured quadrupole couplings' sizes was 8%, and 58 of 71 centres had the point group of their source's model. Signs weren't checked, and many of the measured values were read from abstracts or from others' tables. Another 8 measured centres have no finished calculation.", "known_error": "In tests in HSE06 on a few centres, the largest coupling of the atom with the most spin changed by up to 7% in a cell twice as large (5 centres, in SiC, AlN, Si₃N₄ and HfO₂), by up to 3% with a higher cutoff and finer grids (9 centres), and by under 1% when relaxed further (10). In the first two of those tests, weaker couplings changed by up to 11% and 6%. All of those were at the Γ point. For five more centres in smaller cells of InGaZnO₄, In₂O₃ and ZnO, three of them at a mean-value point, the higher cutoff and finer grids changed none by over 4%. In narrower gaps the spin reaches further, and the errors are larger: for Se⁺ in Si, in PBEsol, 512 sites on a mesh changed the nearest Si's coupling by about 20%, and a weaker one by over a factor of two. Each PAW file was tested on a few small radicals or free ions, against all-electron X2C in PySCF in the same functional, with the coupling's operator by our own code. Each isotope below has VASP's error in a for the worst test with s-like spin, and for the worst with pure p or d spin, whose a comes from polarisation alone, where there was such a test. Those errors are percentages of the all-electron HSE06 value, and a positive one lies on the side away from zero. With p or d spin, much of r²SCAN's and PBEsol's difference from HSE06 in a is this error in the core's treatment, so b and the atoms' spins compare the functionals more fairly. The field gradients weren't tested in that way. Quadrupole couplings of B, Zn, Ga, Ge and In may be somewhat off. Searching 61 defects again, with three times the random moves, found a lower state at 7 of their 183 stable charges (4%).", "definitions": "Couplings are for H = S·A·I, with the state's whole spin S, and include the sign of the isotope's magnetic moment. The isotropic part a is the contact term. The axial part b is half of the dipolar principal value of largest size, so an axial tensor has a + 2b along its axis and a − b across it. At g = 2, 28.0 MHz splits a line by 1 mT. Vzz is the electric field gradient's principal value of largest size, and η is |Vxx − Vyy|/|Vzz|. In the methods other than HSE06, b and Vzz are from the principal values whose axes lie nearest to HSE06's. An atom's spin is the net spin, in electrons, of all the space that is nearer to it than to any other atom, so a vacancy's is shared among its neighbours. The parts by angular momentum are those within its PAW sphere, which misses much of a diffuse orbital and can take in some of a neighbour's. Places are in Å from the defect's middle. They and the axes are in the Cartesian frame of the primitive cell below. A small v is a vacancy.", "notes": ["In the search this charge was never the lowest, at any Fermi level in the gap, so it would be seen only out of equilibrium, as after light or irradiation.", "The quadrupole coupling of Al may be somewhat too small, through its PAW file."], "structure_in_HSE06": {"in_words": "One Ca lies on a 6-fold site of Al, with 6 O at 2.07 to 2.29 Å. One Ge lies on a 6-fold site of Al, with 6 O at 2.02 to 2.05 Å. Those two atoms are 2.88 Å apart.", "atoms_as_element_x_y_z_spin": ["Ca 0.00 0.00 1.44 0.00", "Ge 0.00 0.00 -1.44 0.40", "O 0.81 -1.38 -0.20 0.06", "O 0.79 1.39 -0.20 0.06", "O -1.60 -0.01 -0.20 0.06", "O 1.83 0.13 -2.35 0.12", "O -1.03 1.52 -2.35 0.12", "O -0.80 -1.65 -2.35 0.12", "O 1.97 -0.13 2.06 0.00", "O -1.10 -1.64 2.06 0.00", "O -0.87 1.77 2.06 0.00"]}, "spin_on_all_atoms_by_element": {"HSE06": {"Al": 0.02, "Ca": 0.0, "Ge": 0.4, "O": 0.58}, "DD-PBE0": {"Al": 0.02, "Ca": 0.0, "Ge": 0.41, "O": 0.57}, "r²SCAN": {"Al": 0.02, "Ca": 0.0, "Ge": 0.4, "O": 0.58}, "PBEsol": {"Al": 0.03, "Ca": 0.0, "Ge": 0.37, "O": 0.6}}, "isotopes": {"⁷³Ge": {"I": "9/2", "γ/2π_MHz/T": -1.49, "Q_barn": -0.19, "natural_abundance_percent": 7.73, "tests_on_radicals": {"with s-like spin": {"all_electron_a_in_HSE06_MHz": -209, "VASP's_error_percent": {"HSE06": -3, "r²SCAN": -4, "PBEsol": 0}}, "with pure p spin": {"all_electron_a_in_HSE06_MHz": -60.2, "VASP's_error_percent": {"HSE06": -12, "r²SCAN": -18, "PBEsol": 1}}, "VASP's_error_in_b_in_HSE06_percent": -1}}, "⁴³Ca": {"I": "7/2", "γ/2π_MHz/T": -2.869, "Q_barn": -0.0408, "natural_abundance_percent": 0.135, "tests_on_radicals": {"with s-like spin": {"all_electron_a_in_HSE06_MHz": -299, "VASP's_error_percent": {"HSE06": 2, "r²SCAN": 3, "PBEsol": 3}}, "VASP's_error_in_b_in_HSE06_percent": -3}}, "¹⁷O": {"I": "5/2", "γ/2π_MHz/T": -5.774, "Q_barn": -0.0256, "natural_abundance_percent": 0.038, "tests_on_radicals": {"with s-like spin": {"all_electron_a_in_HSE06_MHz": -275, "VASP's_error_percent": {"HSE06": 3, "r²SCAN": 15, "PBEsol": 6}}, "with pure p spin": {"all_electron_a_in_HSE06_MHz": -58.8, "VASP's_error_percent": {"HSE06": 5, "r²SCAN": 69, "PBEsol": 19}}, "VASP's_error_in_b_in_HSE06_percent": 2}}, "²⁷Al": {"I": "5/2", "γ/2π_MHz/T": 11.103, "Q_barn": 0.1466, "natural_abundance_percent": 100.0, "tests_on_radicals": {"with s-like spin": {"all_electron_a_in_HSE06_MHz": 640, "VASP's_error_percent": {"HSE06": -1, "r²SCAN": -5, "PBEsol": 0}}, "with pure p spin": {"all_electron_a_in_HSE06_MHz": -118, "VASP's_error_percent": {"HSE06": 4, "r²SCAN": 11, "PBEsol": -4}}, "VASP's_error_in_b_in_HSE06_percent": 0}}}, "about_the_shells": "No symmetry was imposed on the runs. The approximate point group has those of the crystal's operations that keep the nearby atoms within 0.07 Å (0.2 Å in a flexible network, if its bonds match), and the main spins and their couplings within 15%, in HSE06 or on a mesh if one was run. Spins and tensors are averaged over it, since the supercell and its k-point often have less symmetry than the defect. Where they split like nuclei by more than that, the group found is too low. A shell is the nuclei of one element that lie about as far from the defect's middle and whose principal values match within about 5% of the largest, by symmetry or by chance. Its values are their mean, and its place, neighbours and axis are those of one of them. Only the defect's own atoms, those with the most spin and the most strongly coupled are given, and none that lies nearly as close to the defect's image in the next cell. The values are for one frozen structure, whose spin can be gathered on fewer atoms than ESR finds. A real centre that hops or tunnels between like distortions shows their average, and one on another of the host's sites may differ.", "approximate_point_group": "C3", "shells": [{"nucleus": "⁷³Ge", "count": 1, "role": "the defect's own and the one with the most spin in HSE06", "place_Å": "0.00 0.00 -1.44", "neighbours": "6 O at 2.02 to 2.05 Å", "spin_on_each_atom": {"HSE06": 0.404, "DD-PBE0": 0.408, "r²SCAN": 0.401, "PBEsol": 0.37}, "spin_in_its_sphere_in_HSE06": {"s": 0.423, "p": 0.014, "d": -0.002}, "isotropic_a_MHz": {"HSE06": -1603, "DD-PBE0": -1643, "r²SCAN": -1556, "PBEsol": -1449}, "axial_b_MHz": {"HSE06": -2.14, "DD-PBE0": -2.31, "r²SCAN": -2.38, "PBEsol": -1.5}, "principal_values_in_HSE06_MHz": [-1607, -1601, -1601], "quadrupole_coupling_eQVzz/h_MHz": {"HSE06": 5.16, "DD-PBE0": 5.71, "r²SCAN": 6.94, "PBEsol": 3.23}, "η_in_HSE06": 0.0}, {"nucleus": "⁴³Ca", "count": 1, "role": "the defect's own", "place_Å": "0.00 0.00 1.44", "from_the_nearest_atom_with_the_most_spin_Å": 2.88, "neighbours": "6 O at 2.07 to 2.29 Å", "spin_on_each_atom": {"HSE06": -0.001, "DD-PBE0": -0.001, "r²SCAN": -0.001, "PBEsol": -0.001}, "spin_in_its_sphere_in_HSE06": {"d": -0.001}, "isotropic_a_MHz": {"HSE06": 0.7, "DD-PBE0": 0.73, "r²SCAN": 0.81, "PBEsol": 0.73}, "axial_b_MHz": {"HSE06": -0.11, "DD-PBE0": -0.11, "r²SCAN": -0.1, "PBEsol": -0.11}, "principal_values_in_HSE06_MHz": [0.81, 0.81, 0.48], "axis_of_b_in_HSE06": "0.00 0.00 1.00", "quadrupole_coupling_eQVzz/h_MHz": {"HSE06": -5.14, "DD-PBE0": -5.17, "r²SCAN": -5.15, "PBEsol": -5.06}, "η_in_HSE06": 0.0}, {"nucleus": "¹⁷O", "count": 3, "place_Å": "-1.03 1.52 -2.35", "from_the_nearest_atom_with_the_most_spin_Å": 2.05, "neighbours": "3 Al at 1.82 to 1.94 Å and 1 Ge at 2.05 Å", "spin_on_each_atom": {"HSE06": 0.116, "DD-PBE0": 0.117, "r²SCAN": 0.117, "PBEsol": 0.114}, "spin_in_its_sphere_in_HSE06": {"s": 0.014, "p": 0.088}, "isotropic_a_MHz": {"HSE06": -129, "DD-PBE0": -134, "r²SCAN": -134, "PBEsol": -115}, "core's_part_of_a_in_HSE06_MHz": 13.6, "axial_b_MHz": {"HSE06": -18.7, "DD-PBE0": -19.1, "r²SCAN": -19.0, "PBEsol": -17.5}, "principal_values_in_HSE06_MHz": [-167, -111, -110], "axis_of_b_in_HSE06": "-0.55 0.80 -0.24", "quadrupole_coupling_eQVzz/h_MHz": {"HSE06": 2.42, "DD-PBE0": 2.43, "r²SCAN": 2.35, "PBEsol": 2.28}, "η_in_HSE06": 0.47}, {"nucleus": "¹⁷O", "count": 3, "place_Å": "-1.60 -0.01 -0.20", "from_the_nearest_atom_with_the_most_spin_Å": 2.02, "neighbours": "2 Al at 1.82 to 1.84 Å, 1 Ge at 2.02 Å and 1 Ca at 2.29 Å", "spin_on_each_atom": {"HSE06": 0.062, "DD-PBE0": 0.062, "r²SCAN": 0.061, "PBEsol": 0.066}, "spin_in_its_sphere_in_HSE06": {"s": 0.007, "p": 0.048}, "isotropic_a_MHz": {"HSE06": -62.3, "DD-PBE0": -63.0, "r²SCAN": -62.7, "PBEsol": -60.6}, "core's_part_of_a_in_HSE06_MHz": 7.5, "axial_b_MHz": {"HSE06": -10.5, "DD-PBE0": -10.5, "r²SCAN": -10.2, "PBEsol": -10.3}, "principal_values_in_HSE06_MHz": [-83.3, -52.0, -51.8], "axis_of_b_in_HSE06": "0.74 -0.11 -0.66", "quadrupole_coupling_eQVzz/h_MHz": {"HSE06": 3.97, "DD-PBE0": 3.98, "r²SCAN": 3.89, "PBEsol": 3.75}, "η_in_HSE06": 0.56}, {"nucleus": "²⁷Al", "count": 3, "place_Å": "-0.02 2.79 0.69", "from_the_nearest_atom_with_the_most_spin_Å": 3.51, "neighbours": "6 O at 1.84 to 1.99 Å", "spin_on_each_atom": {"HSE06": 0.003, "DD-PBE0": 0.003, "r²SCAN": 0.003, "PBEsol": 0.003}, "spin_in_its_sphere_in_HSE06": {"s": 0.001, "p": 0.001, "d": 0.001}, "isotropic_a_MHz": {"HSE06": 7.54, "DD-PBE0": 6.85, "r²SCAN": 7.64, "PBEsol": 10.4}, "axial_b_MHz": {"HSE06": 0.67, "DD-PBE0": 0.66, "r²SCAN": 0.64, "PBEsol": 0.7}, "principal_values_in_HSE06_MHz": [8.88, 7.07, 6.66], "axis_of_b_in_HSE06": "-0.61 0.70 0.37", "quadrupole_coupling_eQVzz/h_MHz": {"HSE06": 2.93, "DD-PBE0": 2.96, "r²SCAN": 2.8, "PBEsol": 2.82}, "η_in_HSE06": 0.81}, {"nucleus": "¹⁷O", "count": 3, "place_Å": "3.89 1.40 -2.32", "from_the_nearest_atom_with_the_most_spin_Å": 4.23, "neighbours": "4 Al at 1.82 to 2.00 Å", "spin_on_each_atom": {"HSE06": 0.005, "DD-PBE0": 0.005, "r²SCAN": 0.005, "PBEsol": 0.006}, "spin_in_its_sphere_in_HSE06": {"s": 0.001, "p": 0.003}, "isotropic_a_MHz": {"HSE06": -5.98, "DD-PBE0": -5.71, "r²SCAN": -6.83, "PBEsol": -7.49}, "core's_part_of_a_in_HSE06_MHz": 0.44, "axial_b_MHz": {"HSE06": -0.77, "DD-PBE0": -0.76, "r²SCAN": -0.84, "PBEsol": -0.85}, "principal_values_in_HSE06_MHz": [-7.53, -5.24, -5.18], "axis_of_b_in_HSE06": "0.79 0.59 0.17", "quadrupole_coupling_eQVzz/h_MHz": {"HSE06": 2.18, "DD-PBE0": 2.18, "r²SCAN": 2.06, "PBEsol": 2.03}, "η_in_HSE06": 0.75}, {"nucleus": "²⁷Al", "count": 3, "place_Å": "-2.39 1.39 -3.65", "from_the_nearest_atom_with_the_most_spin_Å": 3.54, "neighbours": "6 O at 1.85 to 2.00 Å", "spin_on_each_atom": {"HSE06": 0.002, "DD-PBE0": 0.002, "r²SCAN": 0.002, "PBEsol": 0.002}, "spin_in_its_sphere_in_HSE06": {"p": 0.001, "d": 0.001}, "isotropic_a_MHz": {"HSE06": 3.71, "DD-PBE0": 3.15, "r²SCAN": 3.82, "PBEsol": 5.88}, "axial_b_MHz": {"HSE06": 0.71, "DD-PBE0": 0.71, "r²SCAN": 0.69, "PBEsol": 0.71}, "principal_values_in_HSE06_MHz": [5.13, 3.2, 2.78], "axis_of_b_in_HSE06": "0.69 0.15 0.70", "quadrupole_coupling_eQVzz/h_MHz": {"HSE06": -3.88, "DD-PBE0": -3.92, "r²SCAN": -3.74, "PBEsol": -3.74}, "η_in_HSE06": 0.65}, {"nucleus": "²⁷Al", "count": 3, "place_Å": "-2.42 1.40 -1.01", "from_the_nearest_atom_with_the_most_spin_Å": 2.83, "neighbours": "6 O at 1.82 to 1.99 Å", "spin_on_each_atom": {"HSE06": -0.001, "DD-PBE0": -0.001, "r²SCAN": -0.001, "PBEsol": 0.0}, "spin_in_its_sphere_in_HSE06": {"p": -0.001}, "isotropic_a_MHz": {"HSE06": -4.2, "DD-PBE0": -4.49, "r²SCAN": -4.05, "PBEsol": -3.32}, "axial_b_MHz": {"HSE06": 0.48, "DD-PBE0": 0.48, "r²SCAN": 0.47, "PBEsol": 0.44}, "principal_values_in_HSE06_MHz": [-4.82, -4.54, -3.24], "axis_of_b_in_HSE06": "0.83 -0.49 -0.27", "quadrupole_coupling_eQVzz/h_MHz": {"HSE06": 3.59, "DD-PBE0": 3.63, "r²SCAN": 3.43, "PBEsol": 3.44}, "η_in_HSE06": 0.54}], "agreement_between_methods": {"about": "Each is against HSE06. The overlap is 1 − Σ|s − s′|/Σ(|s| + |s′|) over all atoms, and is 1 where their spins are the same. The counts and the mean are over the shells above that have a principal value of 5 MHz or more in HSE06, and the mean is of the changes' sizes, in the principal value whose axis lies nearest to that of HSE06's largest.", "DD-PBE0": {"overlap_of_the_atoms'_spins": 0.99, "shells_with_the_same_sign_of_a": "6 of 6", "same_strongest_shell": true, "mean_change_in_the_largest_principal_value_percent": 5}, "r²SCAN": {"overlap_of_the_atoms'_spins": 0.99, "shells_with_the_same_sign_of_a": "6 of 6", "same_strongest_shell": true, "mean_change_in_the_largest_principal_value_percent": 3}, "PBEsol": {"overlap_of_the_atoms'_spins": 0.96, "shells_with_the_same_sign_of_a": "6 of 6", "same_strongest_shell": true, "mean_change_in_the_largest_principal_value_percent": 20}}, "host_crystal": {"space_group": "R-3c", "primitive_cell_Å": ["-4.7596 0.0000 0.0000", "2.3798 -4.1219 0.0000", "-2.3798 1.3740 4.3321"], "supercell_matrix": [[-2, -3, -1], [0, 2, -1], [3, 0, -1]], "nearest_image_Å": 12.7}, "run_times": ["a rough start in PBEsol or PBEsol+U, an HSE06 relaxation, and the couplings in HSE06 and then in the three other methods, in VASP (190 atoms): 6,869 s on 16 vCPUs (AMD EPYC)."]}